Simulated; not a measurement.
{"formula": "CeAgVO5", "space_group": "C2/c", "property": "spin–orbit splittings at the band edges", "method": {"name": "r²SCAN with spin–orbit coupling", "program": "dft", "known_error": "In our tests on 11 semiconductors with no atom heavier than tellurium, r²SCAN's split-off energies were typically 5% under the measured ones (in Carrier and Wei, arXiv:cond-mat/0403409), while its gaps are usually too narrow, and its spin splittings have had only one test against measurement (Sakano et al., arXiv:1205.3005)."}, "notes": ["The bands, and so the gap, were made self-consistent with spin–orbit coupling, with no atom moved.", "The crystal has an inversion, which with time reversal keeps every level twofold, so no band's spins are split.", "Coordinates of k are in the reciprocal axes of the conventional cell.", "The remaining notes are on the crystal's structure and ground state.", "r²SCAN puts Cu's and Ag's filled d levels too high, so such a compound's gap is typically 0.8 to 1.5 eV too narrow, and can close."], "structure": {"cell": {"a": 8.134, "b": 9.016, "c": 8.131, "beta": 116.92}, "sites": [["Ag", "4e", 0, 0.3184, 0.25], ["Ce", "4a", 0, 0, 0], ["V", "4e", 0, 0.6475, 0.25], ["O", "4e", 0, 0.0777, 0.25], ["O", "8f", 0.0398, 0.2435, 0.601], ["O", "8f", 0.1876, 0.4654, 0.871]], "relaxed_in": "r²SCAN", "starting_structure": "a calculated one from the Alexandria database"}, "values": {"r²SCAN_gap_without_the_coupling_eV": 1.72, "r²SCAN_gap_with_the_coupling_eV": 1.58, "valence_top_at": "near k = (0.46, 0.54, −0.46)", "conduction_bottom_at": "Γ", "valence_spin_splitting_meV": 0, "valence_spin_splitting_coefficient_α_eV_Å": 0, "conduction_spin_splitting_meV": 0, "conduction_spin_splitting_coefficient_α_eV_Å": 0}, "ground_state": {"method": "r²SCAN", "program": "dft", "energy_above_hull_meV_per_atom": 61, "magnetic_order": "none"}, "notes_on_the_results": {"notes": ["Without the coupling, the valence edge at the zone-boundary point k = (0.5, 0.5, −0.5) has three levels within 202 meV. With it, the second pair of levels there lies 92 meV lower than the first, and the third 249 meV lower. The closest fit to one threefold level has a split-off energy of 138 meV. That doesn't count as a value, since without the coupling another level lies only 17 meV beyond them, and may be among those pairs.", "Without the coupling, the conduction edge isn't a threefold level that lies clear of the other bands, so it gets no split-off energy."]}, "run_times": {"this_property": ["r²SCAN+SOC single point with band energies (16 atoms, 36 k-points, with a search for the band edges over many further k-points): 30 s on 16 vCPUs (Intel Xeon)."]}}